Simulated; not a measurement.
{"formula": "AgMg2InSe4", "space_group": "I-42m", "property": "point defect", "of": {"defect": "Mg on Ag's site"}, "method": {"name": "r²SCAN+rVV10 supercell at one k-point, searched from several starting structures in PBEsol, corrected for its size, and set against HSE06's band edges", "program": "VASP 6.6.1, with our DFT code for the band edges and the permittivity, and pydefect 0.10.1 for the correction", "known_error": "This sort of defect wasn't checked systematically, but donors' levels deeper than 0.1 eV were 0.4 eV from measured ones on average, and anion vacancies' 0.6 eV; formation energies were 0.5 eV off for Schottky and Frenkel pairs, nearly all in halides, and a like calculation of neutral oxygen vacancies was 0.8 eV off."}, "notes": ["Charges from +1 to −1 were calculated, in a supercell of 48 atoms whose images lie 11.2 Å apart. There, at one mean-value k-point, away from Γ, VASP relaxed eight defect structures with PBEsol, and then, with r²SCAN+rVV10, the best at each charge that the defect held. A relaxation stops, often at its first step in the second functional, once it is predicted to gain under 4 meV more in the first or 8 meV in the second, and that gain is counted. One that runs out of steps may have up to 50 meV left. The size correction (after Kumagai and Oba) uses a static permittivity of 8.0 to 8.3 by axis.", "The remaining notes are on the crystal's structure and ground state.", "r²SCAN+rVV10 puts Cu's and Ag's filled d levels too high, so such a compound's gap is typically 0.6 to 1.1 eV too narrow, and can close."], "caution": "Some of these results are doubtful; see the notes after them.", "structure": {"cell": {"a": 6.051, "c": 11.708}, "sites": [["Ag", "2a", 0, 0, 0], ["Mg", "4d", 0, 0.5, 0.25], ["In", "2b", 0, 0, 0.5], ["Se", "8i", 0.2457, 0.2457, 0.371]], "relaxed_in": "r²SCAN+rVV10", "starting_structure": "a calculated one from the Alexandria database"}, "values": {"host_band_gap_eV": 2.21, "stable_charges": [1, 0], "transition_levels": [{"charges": "+1/0", "above_valence_band_eV": 2.18, "below_conduction_band_eV": 0.04, "kind": "shallow donor"}], "formation_energy_with_fermi_level_at_valence_band_top_eV": {"+1": -1.08, "0": 1.09}, "formation_energy_with_fermi_level_in_mid_gap_eV": 0.02, "growth_for_these_energies": {"favours_the_defect": "most", "chemical_potentials_from_elements_at_0_K_eV": {"Mg": -2.41, "Ag": 0.0}, "in_equilibrium_with": ["the phases into which the crystal would decompose, in its place", "elemental Ag", "solid MgSe from the Materials Project", "solid MgIn₂Se₄ from the Materials Project"]}, "opposite_growth": {"chemical_potentials_from_elements_at_0_K_eV": {"Mg": -2.88, "Ag": -0.15}, "in_equilibrium_with": ["the phases into which the crystal would decompose, in its place", "solid AgInSe₂ from the Materials Project", "solid Ag₂Se from the Materials Project", "solid MgSe₂ from the Materials Project"], "adds_to_formation_energy_eV": 0.32}}, "ground_state": {"method": "r²SCAN+rVV10", "program": "our DFT code", "energy_above_hull_meV_per_atom": 17, "magnetic_order": "none"}, "notes_on_the_results": {"notes": ["Aligned by the mean electrostatic potential, HSE06's valence-band top lies 0.37 eV below r²SCAN+rVV10's, and its conduction-band bottom 0.17 eV above r²SCAN+rVV10's, whose gap is 1.67 eV with the supercell's settings. Unless it is said below, a deep level stays put while those edges move, so its depth changes by that edge's shift.", "The level (+1/0) is shallow: no deeper state of its electron was found by a search that began in PBEsol, and a hydrogen-like model with a calculated band mass of 0.18 free-electron masses binds it by roughly 0.037 eV.", "At a charge of +1, it has 4 Se at 2.58 Å, where Ag had 4 Se at 2.65 Å.", "These energies put the crystal 17 meV per atom above its competing phases of other formulas, which is within the functional's error, so it is taken as level with them, which narrows the chemical potentials' range or fixes them.", "At a charge of −1 the extra electrons spread widely from each of the search's usual starting structures that settled in PBEsol, whose conduction band lies too low. So three distorted starting structures were relaxed again at a k-point where that band lies 0.46 eV higher. The lowest structure that kept those electrons localised was relaxed in r²SCAN+rVV10 at the usual k-point, and kept them there too.", "With the Fermi level at the valence-band top, the formation energy is 4.16 eV at a charge of −1. By these runs that charge is never stable, and in a larger cell the defect may not keep it.", "With the Fermi level less than 1.08 eV above the valence-band top its energy is below zero, so it would form until it had pushed the Fermi level back.", "Places off the site weren't searched at a charge of +1, and so small an ion may lie lower at one. Only the nearest neighbours are listed, so longer bonds may be left out."]}, "run_times": {"this_property": ["Our DFT code, r²SCAN single point, 2 runs (8 atoms): 8 s (75 k-points) and 13 s (200 k-points) on 4 vCPUs (AMD EPYC).", "Our DFT code, r²SCAN single point with band energies, 3 runs (8 atoms): from 8 s (75 k-points, bands at 3 k-points) to 15 s (75 k-points, bands at 49 k-points) on 4 vCPUs (AMD EPYC), summing to 34 s.", "Our DFT code, HSE06 single point (8 atoms, 75 k-points): 34 s on 16 vCPUs (AMD EPYC).", "Our DFT code, r²SCAN DFPT Γ-point phonons, permittivity and Born charges with their ground state (8 atoms, 75 k-points, further k-points of its own for the field's response): 42 s on 16 vCPUs (AMD EPYC).", "pydefect, finite-size charge corrections, 11 runs: 2 to 3 s each on 4 vCPUs (AMD EPYC), summing to 32 s.", "Its runs, timed or not, include those on the perfect crystal, and any on an element, but not those behind its hull of competing phases."]}}